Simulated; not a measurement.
{"series": "recombinative desorption, as the crystal changes (reaction: H* + H* → H₂(g); face: (001)-β2(2×4); cover of the other sites: none; site: a threefold atom at the trench's edge and the dimer atom that it bears)", "what_changes": "the crystal", "about": "These values are gathered from the members' own records, and the series may have further members that aren't given here. A pair of members is compared in the methods that have both. The methods disagree on it if two put it in opposite orders, each by more than any stated margin, and it's otherwise too close to tell if one is within that margin. Signs are counted likewise. A percentage is null where the mean size is within the margin. Agreement between methods doesn't show that they're right.", "quantities": [{"quantity": "the barrier from the lowest earlier minimum on the surface to the saddle, in eV", "methods_and_checks": ["Plane-wave PAW DFT on slabs in the DFT code, with no zero-point terms. A learned potential proposed the structures, r²SCAN+rVV10 converged them, and any other method is a single point on those. This sort of step missed our check against measurements. Against 6 measured barriers to the desorption of H₂ from Si, Ge and diamond, and of HCl and HBr from Ge, with zero-point terms added and the lowest of our mechanisms for each, r²SCAN+rVV10 was off by 0.33 eV on average (15% of their mean size), and too high in 4. On the same structures the error was 0.34 eV (15%) in HSE06-D3(BJ), 0.43 eV (19%) in rev-vdW-DF2, 0.49 eV (21%) in RPBE. Of 8 differences over 0.3 eV between those cases, r²SCAN+rVV10 had the right sign in 8, and was off by 0.63 eV (39%) on average. Most of the references rest on desorption peaks with an assumed prefactor, and are uncertain by about 15%. The largest misses, on diamond, are each for one mechanism. RPBE has no dispersion term, so can put a state that dispersion binds, as it does a large adsorbed molecule, far too high. The methods' agreement is therefore also counted without it."], "members": [{"member": "GaAs, at a threefold atom at the trench's edge and the dimer atom that it bears (Ga–H and As–H)", "note": "Its own record lists a doubt.", "r²SCAN+rVV10": 1.56, "HSE06-D3(BJ)": 1.66, "rev-vdW-DF2": 1.44, "RPBE": 1.45, "ωB97M-V": 1.91}, {"member": "InAs, at a threefold atom at the trench's edge and the dimer atom that it bears (In–H and As–H)", "r²SCAN+rVV10": 1.47, "HSE06-D3(BJ)": 1.57, "rev-vdW-DF2": 1.35, "RPBE": 1.38}], "agreement": {"margin": 0.03, "all methods but RPBE": {"on_each_member's_sign": {"agree": 2, "disagree": 0}, "on_each_pair's_order": {"agree": 1, "disagree": 0}}, "all methods": {"on_each_member's_sign": {"agree": 2, "disagree": 0}, "on_each_pair's_order": {"agree": 1, "disagree": 0}}, "HSE06-D3(BJ) against r²SCAN+rVV10": {"on_each_member's_sign": {"agree": 2, "disagree": 0}, "on_each_pair's_order": {"agree": 1, "disagree": 0}, "mean_difference": 0.1, "mean_absolute_difference_as_percent_of_the_mean_size": 6.6, "mean_absolute_difference_in_changes_between_members_as_percent_of_their_mean_size": 0.0}, "rev-vdW-DF2 against r²SCAN+rVV10": {"on_each_member's_sign": {"agree": 2, "disagree": 0}, "on_each_pair's_order": {"agree": 1, "disagree": 0}, "mean_difference": -0.12, "mean_absolute_difference_as_percent_of_the_mean_size": 7.9, "mean_absolute_difference_in_changes_between_members_as_percent_of_their_mean_size": 0.0}, "RPBE against r²SCAN+rVV10": {"on_each_member's_sign": {"agree": 2, "disagree": 0}, "on_each_pair's_order": {"agree": 1, "disagree": 0}, "mean_difference": -0.1, "mean_absolute_difference_as_percent_of_the_mean_size": 6.6, "mean_absolute_difference_in_changes_between_members_as_percent_of_their_mean_size": 22.2}}}, {"quantity": "the largest rise on the whole way from the reactants to the products, any desorption included, in eV", "methods_and_checks": ["Plane-wave PAW DFT on slabs in the DFT code, with no zero-point terms. A learned potential proposed the structures, r²SCAN+rVV10 converged them, and any other method is a single point on those. This sort of step missed our check against measurements. Against 6 measured barriers to the desorption of H₂ from Si, Ge and diamond, and of HCl and HBr from Ge, with zero-point terms added and the lowest of our mechanisms for each, r²SCAN+rVV10 was off by 0.33 eV on average (15% of their mean size), and too high in 4. On the same structures the error was 0.34 eV (15%) in HSE06-D3(BJ), 0.43 eV (19%) in rev-vdW-DF2, 0.49 eV (21%) in RPBE. Of 8 differences over 0.3 eV between those cases, r²SCAN+rVV10 had the right sign in 8, and was off by 0.63 eV (39%) on average. Most of the references rest on desorption peaks with an assumed prefactor, and are uncertain by about 15%. The largest misses, on diamond, are each for one mechanism. RPBE has no dispersion term, so can put a state that dispersion binds, as it does a large adsorbed molecule, far too high. The methods' agreement is therefore also counted without it."], "members": [{"member": "GaAs, at a threefold atom at the trench's edge and the dimer atom that it bears (Ga–H and As–H)", "note": "Its own record lists a doubt.", "r²SCAN+rVV10": 1.56, "HSE06-D3(BJ)": 1.66, "rev-vdW-DF2": 1.44, "RPBE": 1.45, "ωB97M-V": 1.91}, {"member": "InAs, at a threefold atom at the trench's edge and the dimer atom that it bears (In–H and As–H)", "r²SCAN+rVV10": 1.47, "HSE06-D3(BJ)": 1.57, "rev-vdW-DF2": 1.35, "RPBE": 1.38}], "agreement": {"margin": 0.03, "all methods but RPBE": {"on_each_member's_sign": {"agree": 2, "disagree": 0}, "on_each_pair's_order": {"agree": 1, "disagree": 0}}, "all methods": {"on_each_member's_sign": {"agree": 2, "disagree": 0}, "on_each_pair's_order": {"agree": 1, "disagree": 0}}, "HSE06-D3(BJ) against r²SCAN+rVV10": {"on_each_member's_sign": {"agree": 2, "disagree": 0}, "on_each_pair's_order": {"agree": 1, "disagree": 0}, "mean_difference": 0.1, "mean_absolute_difference_as_percent_of_the_mean_size": 6.6, "mean_absolute_difference_in_changes_between_members_as_percent_of_their_mean_size": 0.0}, "rev-vdW-DF2 against r²SCAN+rVV10": {"on_each_member's_sign": {"agree": 2, "disagree": 0}, "on_each_pair's_order": {"agree": 1, "disagree": 0}, "mean_difference": -0.12, "mean_absolute_difference_as_percent_of_the_mean_size": 7.9, "mean_absolute_difference_in_changes_between_members_as_percent_of_their_mean_size": 0.0}, "RPBE against r²SCAN+rVV10": {"on_each_member's_sign": {"agree": 2, "disagree": 0}, "on_each_pair's_order": {"agree": 1, "disagree": 0}, "mean_difference": -0.1, "mean_absolute_difference_as_percent_of_the_mean_size": 6.6, "mean_absolute_difference_in_changes_between_members_as_percent_of_their_mean_size": 22.2}}}, {"quantity": "the reaction energy, in eV", "methods_and_checks": ["Plane-wave PAW DFT on slabs in the DFT code, with no zero-point terms. A learned potential proposed the structures, r²SCAN+rVV10 converged them, and any other method is a single point on those. This sort of step missed our check against measurements. Against 6 measured barriers to the desorption of H₂ from Si, Ge and diamond, and of HCl and HBr from Ge, with zero-point terms added and the lowest of our mechanisms for each, r²SCAN+rVV10 was off by 0.33 eV on average (15% of their mean size), and too high in 4. On the same structures the error was 0.34 eV (15%) in HSE06-D3(BJ), 0.43 eV (19%) in rev-vdW-DF2, 0.49 eV (21%) in RPBE. Of 8 differences over 0.3 eV between those cases, r²SCAN+rVV10 had the right sign in 8, and was off by 0.63 eV (39%) on average. Most of the references rest on desorption peaks with an assumed prefactor, and are uncertain by about 15%. The largest misses, on diamond, are each for one mechanism. RPBE has no dispersion term, so can put a state that dispersion binds, as it does a large adsorbed molecule, far too high. The methods' agreement is therefore also counted without it."], "members": [{"member": "GaAs, at a threefold atom at the trench's edge and the dimer atom that it bears (Ga–H and As–H)", "note": "Its own record lists a doubt.", "r²SCAN+rVV10": 0.3, "HSE06-D3(BJ)": 0.38, "rev-vdW-DF2": 0.07, "RPBE": -0.09, "ωB97M-V": 0.43}, {"member": "InAs, at a threefold atom at the trench's edge and the dimer atom that it bears (In–H and As–H)", "r²SCAN+rVV10": 0.04, "HSE06-D3(BJ)": 0.13, "rev-vdW-DF2": -0.16, "RPBE": -0.29}], "agreement": {"margin": 0.03, "all methods but RPBE": {"on_each_member's_sign": {"agree": 1, "disagree": 1}, "on_each_pair's_order": {"agree": 1, "disagree": 0}}, "all methods": {"on_each_member's_sign": {"agree": 0, "disagree": 2}, "on_each_pair's_order": {"agree": 1, "disagree": 0}}, "HSE06-D3(BJ) against r²SCAN+rVV10": {"on_each_member's_sign": {"agree": 2, "disagree": 0}, "on_each_pair's_order": {"agree": 1, "disagree": 0}, "mean_difference": 0.085, "mean_absolute_difference_as_percent_of_the_mean_size": 50.0, "mean_absolute_difference_in_changes_between_members_as_percent_of_their_mean_size": 3.8}, "rev-vdW-DF2 against r²SCAN+rVV10": {"on_each_member's_sign": {"agree": 1, "disagree": 1}, "on_each_pair's_order": {"agree": 1, "disagree": 0}, "mean_difference": -0.215, "mean_absolute_difference_as_percent_of_the_mean_size": 126.5, "mean_absolute_difference_in_changes_between_members_as_percent_of_their_mean_size": 11.5}, "RPBE against r²SCAN+rVV10": {"on_each_member's_sign": {"agree": 0, "disagree": 2}, "on_each_pair's_order": {"agree": 1, "disagree": 0}, "mean_difference": -0.36, "mean_absolute_difference_as_percent_of_the_mean_size": 211.8, "mean_absolute_difference_in_changes_between_members_as_percent_of_their_mean_size": 23.1}}}]}